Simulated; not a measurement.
{"formula": "Ta2NbFe8Al", "space_group": "P3m1", "property": "magnetocrystalline anisotropy and orbital moments", "method": {"name": "r²SCAN with spin–orbit coupling, in the projected form, by second variation, summed by tetrahedra, without the spins' canting", "program": "dft", "known_error": "On 20 ferromagnetic metals in our tests, given their measured structures and orders, it had the measured easy direction for 16 and the anisotropy constant within a factor of two for 10, but another order can reverse its sign. r²SCAN has no unique form for spins that can tilt. On 60 random magnets with small cells, in the DFT code but with smearing, older PAW data and coarser k-meshes, the spin–orbit part in its multicollinear form, which we trust less, differed from the projected form's by a median of 21%, and had the other sign for 6."}, "notes": ["With so heavy an element, second variation can be a third off a self-consistent result.", "The anisotropy is for 0 K, and includes the dipolar energy. We haven't tested the orbital moments against measurements.", "An element's sites are numbered as they come in the structure.", "The remaining notes are on the crystal's structure and ground state.", "r²SCAN puts the magnetic metals Cr, Fe and Co too low in energy beside many of their compounds, so one that has been made can seem unstable, most of all where that element is among its competing phases.", "r²SCAN can give a metal moments that are too large, or that the real one lacks, and can choose the wrong order."], "caution": "The crystal's structure or ground state is in some doubt; see the notes after the results.", "values": {"anisotropy_constant_MJ_per_m3": -1.77, "anisotropy_energy_meV_per_magnetic_atom": -0.22, "easy_plane_at_right_angles_to": "c", "direction_is_clear_of_the_k_point_error": true, "field_that_turns_it_out_of_the_plane_T": 3.8, "spin_magnetisation_T": 1.17, "orbital_moments_μB": {"spins along c": {"Ta1": -0.033, "Nb": -0.026, "Fe1": 0.061, "Fe2": 0.062, "Fe3": 0.047, "Fe4": 0.051, "Al": -0.005}, "spins along a": {"Ta1": -0.02, "Nb": -0.028, "Fe1": 0.052, "Fe2": 0.048, "Fe3": 0.056, "Fe4": 0.057, "Al": -0.006}}}, "structure": {"cell": {"a": 4.833, "c": 7.856}, "sites": [["Ta", "1a", 0, 0, 0], ["Ta", "1b", "1/3", "2/3", 0.4918], ["Nb", "1a", 0, 0, 0.6168], ["Fe", "1c", "2/3", "1/3", 0.0579], ["Fe", "1c", "2/3", "1/3", 0.5586], ["Fe", "3d", 0.4969, 0.5031, 0.8087], ["Fe", "3d", 0.8349, 0.1651, 0.3061], ["Al", "1b", "1/3", "2/3", 0.1169]], "relaxed_in": "r²SCAN", "starting_structure": "a calculated one, made by putting other elements into a structure from the Materials Project or the Crystallography Open Database and relaxing it with the learned potential PET-OMat"}, "ground_state": {"method": "r²SCAN", "program": "dft", "energy_above_hull_meV_per_atom": 41, "magnetic_order": "ferrimagnetic", "kind_of_order_is_decided_in_this_method": false}, "notes_on_the_results": {"notes": ["Spin–orbit coupling is added to the collinear state by second variation. In r²SCAN the spin moments within atomic spheres are Ta1 −0.63, Ta2 −0.50, Nb −0.38, Fe1 2.41, Fe2 2.51, Fe3 2.37, Fe4 2.37, Al −0.10 μB. The magnetic atoms are taken to be those of Fe1, Fe2, Fe3 and Fe4.", "The spins lie in the plane at right angles to c. Along c they cost 0.219 meV per magnetic atom more, so K = −1.77 MJ/m³, to within about 0.11 from the k-points and how they are summed.", "In meV per magnetic atom, the energy along a less that along c is made of −0.194 from spin–orbit coupling in second variation with smearing, −0.027 from removing the smearing and +0.002 from the dipolar fields between the atoms (without a sample's shape). Half the change in each element's spin–orbit energy is Ta −0.197, Nb +0.019, Fe −0.008, Al +0.000. That splits what two elements cause together equally between them, and would add up to the first part if second order were exact.", "Orbital moments are means over a site's atoms, projected on orthogonalised (Löwdin) atomic orbitals, in second variation, and positive where parallel to the atom's spin.", "As a magnet it has no easy axis, and so no magnetic hardness.", "The dipolar part is summed over the spin density of the run without spin–orbit coupling. It leaves out each atom's field on itself, taking an atom to be all the points that lie nearest to it.", "In its projected form, r²SCAN sees the spin density only along the direction that is being tested, so a tilt of the spins away from that direction has no exchange field. Symmetry lets the spins cant when they lie along some of these directions. The projected form leaves out the energy of that canting, which can exceed the whole anisotropy, and reverse its sign.", "The finest k-mesh has 7,776 points. The directions' energies are summed on it by tetrahedra, which have no smearing but converge more slowly with the k-mesh. The density, the spin and orbital moments and the elements' shares have a Gaussian smearing of 0.1 eV. The PAW data and the cutoff, of 561 eV, are the defaults of the DFT code.", "The remaining notes are on the crystal's structure and ground state.", "The magnetic order is undecided, since the lowest states are too close to rank with confidence."]}, "run_times": {"this_property": ["r²SCAN single point (12 atoms, 288 k-points, spin-polarised): 41 s on 8 vCPUs (Intel Xeon).", "NumPy and SciPy, dipolar sum over the spin density: 5 s on 8 vCPUs (Intel Xeon).", "r²SCAN single point with force-theorem magnetic anisotropy, continued from the converged state, 2 runs (12 atoms, 288 k-points, spin-polarised): 7.5 min (2,304-point k-mesh for the non-self-consistent bands) and 22 min (7,776-point k-mesh for the non-self-consistent bands) on 8 vCPUs (Intel Xeon).", "Together these used 4.0 vCPU-hours."]}}